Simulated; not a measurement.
{"formula": "Ba2CoIr3O12", "space_group": "C2/m", "property": "Bader charges", "method": {"name": "r²SCAN+U (U = 2.3 eV on Co), with Bader's analysis of the density", "program": "our DFT code", "known_error": "In our tests on over 100 crystals, our DFT code's and VASP's mean charges of an element differed by 0.01 e in the median, and by about 0.3 e at most, in perchlorates, where our DFT code's match a calculation with all the electrons."}, "notes": ["Sites are numbered by element in the order of the structure's list, and are given only where an element's atoms differ by 0.05 e or more.", "A Bader charge is not an oxidation state: in a salt it's usually smaller, and in an alloy it also counts how the atoms share the space.", "Our own script averages the atoms' charges, and gives any maximum of the density on a bond between two like atoms of a non-metal or metalloid to those atoms.", "Electrons between the atoms, as in an electride, count as an atom's unless the density has a maximum there.", "The values leave out spin–orbit coupling.", "The remaining notes are on the crystal's structure and ground state.", "The magnetic orders were compared without spin–orbit coupling, which is strong on Ir, and can change which is lowest.", "r²SCAN+U can choose the wrong magnetic order, or give one to a crystal that really has none.", "With a U, an order of the d orbitals can distort a crystal far more than it really does."], "caution": "The crystal's structure or ground state is in some doubt; see the notes after the results.", "values": {"mean_charges_e": {"Ba": 1.7, "Co": 1.7, "Ir": 2.18, "O": -0.97}, "charges_of_unlike_sites_e": {"O1": -0.95, "O2": -1.0, "O3": -0.95, "O4": -0.99}, "mean_basin_volumes_Å3": {"Ba": 26.6, "Co": 6.6, "Ir": 11.0, "O": 12.3}}, "structure": {"cell": {"a": 11.877, "b": 7.053, "c": 6.934, "beta": 124.01}, "sites": [["Ba", "4i", 0.356, 0, 0.6425], ["Co", "2a", 0, 0, 0], ["Ir", "2c", 0, 0, 0.5], ["Ir", "4e", 0.25, 0.25, 0], ["O", "4i", 0.0707, 0, 0.3156], ["O", "4i", 0.3367, 0, 0.0687], ["O", "8j", 0.1237, 0.1918, 0.0752], ["O", "8j", 0.1339, 0.1998, 0.6669]], "relaxed_in": "r²SCAN+U (U = 2.3 eV on Co)", "starting_structure": "a calculated one from the Alexandria database"}, "ground_state": {"method": "r²SCAN+U", "program": "our DFT code", "energy_above_hull_meV_per_atom": 70, "magnetic_order": "ferrimagnetic", "kind_of_order_is_decided_in_this_method": false}, "notes_on_the_results": {"notes": ["The remaining notes are on the crystal's structure and ground state.", "The crystal's structure is within 0.1 Å of space group R-3m.", "The crystal's relaxation began in space group R-3m with 18 atoms in the primitive cell, and didn't keep that symmetry.", "The magnetic order is undecided, since the lowest states are too close to rank with confidence.", "The crystal comes out as a metal with its U, which suits insulators: a U favours moments, and an order of charges or orbitals that would open a gap can be missed."]}, "run_times": {"this_property": ["Our DFT code, r²SCAN+U single point with Bader charges (18 atoms, 384 k-points, spin-polarised): 2.4 min on 16 vCPUs (AMD EPYC)."]}}